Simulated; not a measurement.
{"fragment": "Mo(PF3)4", "formula": "MoP4F12", "face": "tetragonal MoSi₂(110)", "about": "Part of a network of reactions for the thermal atomic layer deposition of MoSi2 on itself. The slab was cut from the crystal at rev-vdW-DF2's lattice (a = 3.215, c = 7.867 Å), and is 6.8 Å thick, with its lowest 50% of atoms held and Mo and Si outermost. In rev-vdW-DF2 its surface energy is 8% above that of the lowest face that was tried, (112), at chemical potentials midway between those of the film's equilibria with its two neighbouring solids. In rev-vdW-DF2's tests of this slab with Cl, CO and an adatom, a finer k-mesh than the energies' moved an energy of adsorption by up to 0.005 eV (0.2%), a wider cell (where the site was the same) by 0.007 eV (0.3%), and more held layers by 0.04 eV (2.1%), where the percentages are of those energies' mean size. The film is taken to be this form of the crystal, though it may grow in another, or be amorphous.", "method": "Plane-wave PAW DFT. rev-vdW-DF2 made the structures and vibrations, from starts that learned potentials proposed, and r²SCAN+rVV10, optB88-vdW and RPBE are single points on those structures. optB88-vdW is close kin to rev-vdW-DF2, so their agreement shows little, and RPBE has no dispersion, so it binds large fragments too weakly. A star marks what is adsorbed. Each fragment is alone in its cell on a clean face, where a film that grows is crowded and rough. Energies are electronic, with no zero-point energy unless they say so. The slab is Mo36Si72, with its lowest 54 atoms held, in a cell of 1.61 nm² by 27.5 Å, with a dipole correction. Its k-mesh is 2×2 shifted for structures and 3×3 shifted for energies, which are extrapolated from a Gaussian smearing of 0.2 eV. Each energy had a search for lower electronic states. rev-vdW-DF2's also tested for a magnet, and the other methods have spin only where it found one. Free molecules and solids were relaxed in rev-vdW-DF2 too, in cells and meshes of their own, and each method has one cutoff for them and the slab. Atoms count as bonded within 1.22 times the sum of their covalent radii plus 0.1 Å, and hollows of different stacking aren't told apart. Wavenumbers are with the slab held still, so by the reduced mass the stretch of a bond to one of its atoms is too low, by up to about half where that atom is much the lighter.", "search": "The learned potential PET-MAD relaxed 112 starts, which were made by docking it at random sites. It then tried 96 changes to the lowest. Another learned potential relaxed 144 more starts. DFT relaxed 2 of the proposed structures.", "known_errors": ["Against 9 binding energies of H, O and small molecules on Ru, Rh and Ir, derived from measurements, the mean absolute error was 0.33 eV (29% of the mean size) in rev-vdW-DF2, 0.49 (43%) in r²SCAN+rVV10, 0.33 (29%) in optB88-vdW and 0.29 (25%) in RPBE. In rev-vdW-DF2, all of them were too strong. RPBE's error is mostly that of NH₃ and two alkanes, which it binds too weakly or not at all. In rev-vdW-DF2, 7 differences between them of over 0.2 eV (0.61 on average) were 25% off, and 100% had the right sign. So rev-vdW-DF2 missed our pass mark (0.2 eV and 25%, with differences under 50% off and 85% right in sign). Trends between faces are barely tested. No measured case had a halogen, a precursor or a large ligand, or was on Mo or a compound.", "In all 26 whole reactions that were checked against tabulated enthalpies (of metal halides, carbonyls and RuO₄), all four methods put the way from the gaseous precursor to the film too far uphill, by a mean 1.6 to 1.9 eV a molecule (47% to 57% of the mean size). Their spread doesn't show this error, and how it's shared among the steps is unknown.", "A random 75 early fragments were searched again, about three times as hard and from another seed. In rev-vdW-DF2 that found a state over 0.1 eV lower (3% of a mean formation energy) in 6 of them, by at most 0.8 eV. The larger ones among them had had about 50 to 65 starts on PET-MAD, where later ones have 112."], "first_starts_that_became_something_else_on_PET-MAD": {"Mo(PF2)(PF3)3* + F*": 30, "Mo(PF2)2(PF3)2* + 2 F*": 13, "Mo(PF2)2F(PF3)2* + F*": 9, "Mo(PF2)F(PF3)3*": 6, "others": 21}, "formation_energy_eV": {"reaction": "Mo(solid) + 12 HF(g) + 4 PH3(g) → Mo(PF3)4* + 12 H2(g)", "rev-vdW-DF2": -9.41, "r²SCAN+rVV10": -10.53, "optB88-vdW": -10.08, "RPBE": -5.26, "range": "5.27 eV, 60% of their mean size (1.12 eV without RPBE)", "signs": "agree"}, "in_rev-vdW-DF2": {"bonded": "Mo to 2 Mo and 2 Si; F to 1 Mo (×2)", "bonds_to_the_slab_Å": {"Mo1–Si(s)": [2.55, 2.55], "Mo1–Mo(s)": [3.16, 3.17], "F4–Mo(s)": [2.53], "F16–Mo(s)": [2.53]}, "own_bonds_Å": {"Mo1–P3": 2.35, "F2–P3": 1.58, "P3–F4": 1.65, "P3–F5": 1.59, "Mo1–P7": 2.34, "F6–P7": 1.6, "P7–F8": 1.59, "P7–F9": 1.59, "Mo1–P11": 2.34, "F10–P11": 1.59, "P11–F12": 1.6, "P11–F13": 1.59, "Mo1–P15": 2.35, "F14–P15": 1.58, "P15–F16": 1.65, "P15–F17": 1.59}, "bader_charge_e": -0.64, "bader_charges_e": {"Mo1": 0.47, "F2": -0.78, "P3": 2.12, "F4": -0.8, "F5": -0.8, "F6": -0.81, "P7": 2.12, "F8": -0.81, "F9": -0.79, "F10": -0.79, "P11": 2.12, "F12": -0.81, "F13": -0.81, "F14": -0.78, "P15": 2.12, "F16": -0.8, "F17": -0.8}, "work_function_eV": {"clean": 4.45, "with_it": 5.06}, "d_band_centre_of_the_bonded_atoms_when_clean_eV": -0.11, "largest_move_of_a_slab_atom_Å": 0.11, "wavenumbers_cm-1": "34 41 46 52 63 64 72 79 83 89 95 111 116 116 126 163 185 188 201 204 211 212 225 226 302 309 311 329 333 345 358 370 372 378 380 475 479 479 495 616 629 754 762 773 775 779 786 799 811 817 850", "poses_and_their_eV_above_it_on_the_structures_mesh": [["Mo to 2 Mo and 2 Si; F to 1 Mo (×2)", 0.0], ["no bond to the slab", 3.42]], "structure_Å": "Mo1 0.00 0.00 2.14; F2 -0.14 2.49 4.48; P3 -0.51 2.13 2.99; F4 0.13 3.52 2.39; F5 -1.99 2.69 3.04; F6 3.40 -0.25 2.96; P7 2.01 0.50 3.23; F8 2.59 1.98 3.24; F9 2.05 0.29 4.80; F10 -2.05 -0.29 4.80; P11 -2.01 -0.50 3.22; F12 -3.40 0.25 2.96; F13 -2.59 -1.98 3.24; F14 0.13 -2.49 4.48; P15 0.51 -2.13 2.99; F16 -0.13 -3.52 2.39; F17 1.99 -2.69 3.04; Si(s) 0.01 1.42 0.03; Si(s) -0.01 -1.42 0.03; Mo(s) -2.28 -0.03 -0.05; Mo(s) 2.28 0.03 -0.05; Mo(s) 0.00 3.96 -0.10; Mo(s) -0.01 -3.96 -0.10"}, "run_times": ["a search for a fragment's poses with the learned potential PET-MAD (125 atoms): 1,093 s on 16 vCPUs (Intel Xeon).", "relaxations with a learned potential, and not DFT (125 atoms): 27 s on one shared H100.", "rev-vdW-DF2 relaxation of a slab, 3 runs (108 to 125 atoms): 53 to 586 s each on 16 vCPUs (Intel Xeon).", "rev-vdW-DF2 single point on a slab, with a search for lower electronic states, 3 runs (108 to 125 atoms): 44 to 1,613 s each on 16 vCPUs (AMD EPYC, Intel Xeon).", "r²SCAN+rVV10 single point on a slab, with a search for lower electronic states, 2 runs (108 to 125 atoms): 327 to 384 s each on 16 vCPUs (AMD EPYC, Intel Xeon).", "optB88-vdW single point on a slab, with a search for lower electronic states, 2 runs (108 to 125 atoms): 102 to 124 s each on 16 vCPUs (AMD EPYC, Intel Xeon).", "RPBE single point on a slab, with a search for lower electronic states, 2 runs (108 to 125 atoms): 115 to 140 s each on 16 vCPUs (Intel Xeon).", "rev-vdW-DF2 force constants of an adsorbate by finite differences in the DFT code, 3 runs (125 atoms): 902 to 1,526 s each on 16 vCPUs (AMD EPYC, Intel Xeon)."]}